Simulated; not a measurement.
{"formula": "Na3Ti2VSe6", "space_group": "C2/m", "property": "Bader charges", "method": {"name": "r²SCAN, with Bader's analysis of the density", "program": "our DFT code", "known_error": "In our tests on over 100 crystals, our DFT code's and VASP's mean charges of an element differed by 0.01 e in the median, and by about 0.3 e at most, in perchlorates, where our DFT code's match a calculation with all the electrons."}, "notes": ["A Bader charge is not an oxidation state: in a salt it's usually smaller, and in an alloy it also counts how the atoms share the space.", "Our own script averages the atoms' charges, and gives any maximum of the density on a bond between two like atoms of a non-metal or metalloid to those atoms.", "The remaining notes are on the crystal's structure and ground state.", "r²SCAN can choose the wrong magnetic order, or give one to a crystal that really has none."], "caution": "The crystal's structure or ground state is in some doubt; see the notes after the results.", "values": {"mean_charges_e": {"Na": 0.85, "Ti": 1.69, "V": 1.3, "Se": -1.21}, "mean_basin_volumes_Å3": {"Na": 9.3, "Ti": 10.3, "V": 11.6, "Se": 32.3}}, "structure": {"cell": {"a": 6.467, "b": 11.383, "c": 7.232, "beta": 107.41}, "sites": [["Na", "2a", 0, 0, 0], ["Na", "4g", 0, 0.3277, 0], ["Ti", "4h", 0, 0.1518, 0.5], ["V", "2d", 0, 0.5, 0.5], ["Se", "4i", 0.2437, 0, 0.7238], ["Se", "8j", 0.2366, 0.3308, 0.7062]], "relaxed_in": "r²SCAN", "starting_structure": "a calculated one from the Alexandria database"}, "ground_state": {"method": "r²SCAN", "program": "our DFT code", "energy_above_hull_meV_per_atom": 0, "magnetic_order": "ferromagnetic", "kind_of_order_is_decided_in_this_method": false}, "notes_on_the_results": {"notes": ["The remaining notes are on the crystal's structure and ground state.", "The magnetic order is undecided, since the lowest states are too close to rank with confidence.", "The gap depends on the order: in r²SCAN and on the same k-points, another state, with opposed spins and no net moment, has a gap that is 0.11 eV wider.", "Calculated moments can open a gap as narrow as this crystal's in one that is really a metal, as r²SCAN's do in TaSe₂, though a real gap may also be wider."]}, "run_times": {"this_property": ["Our DFT code, r²SCAN single point with Bader charges (12 atoms, 160 k-points, spin-polarised): 39 s on 16 vCPUs (Intel Xeon)."]}}